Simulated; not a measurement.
{"step": "Ti(N(CH3)2)3(NH3)(Cp)* → Ti(N(CH3)2)2(NH3)(Cp)* + N(CH3)2*", "abbreviations": {"Cp": "cyclopentadienyl, C5H5"}, "face": "TiN(100)", "about": "Part of a network of reactions for the thermal atomic layer deposition of TiN on itself. The slab was cut from the crystal at rev-vdW-DF2's lattice (a = 4.230 Å), and is 6.4 Å thick, with its lowest 50% of atoms held and N and Ti outermost. In rev-vdW-DF2 it had the lowest surface energy of 6 endings with the film's own formula, of 6 low-index faces that aren't polar, each in its smallest cell. In rev-vdW-DF2's tests of this slab with Cl, CO and an adatom, a finer k-mesh than the energies' moved an energy of adsorption by up to 0.03 eV (1.4%), a wider cell (where the site was the same) by 0.010 eV (0.5%), and more held layers by 0.12 eV (6.2%), where the percentages are of those energies' mean size. Its low work function can bring the program's warning of density in the vacuum, but 7.5 Å more vacuum moved the energies of NH₃, NH₂ and Br by under 0.001 eV (0.1% of their binding). Vibrations are taken on a rigid slab, so by the reduced mass the stretch of a bond to one of its N, other than H's, can be a quarter or more too low.", "method": "Plane-wave PAW DFT in our DFT code. rev-vdW-DF2 made the structures and vibrations, from starts that learned potentials proposed, and r²SCAN+rVV10, optB88-vdW and RPBE are single points on those structures. optB88-vdW is close kin to rev-vdW-DF2, so their agreement shows little, and RPBE has no dispersion, so it binds large fragments too weakly. A star marks what is adsorbed. Each fragment is alone in its cell on a clean face, where a film that grows is crowded and rough. Energies are electronic, with no zero-point energy unless they say so. The slab is Ti60N60, with its lowest 60 atoms held, in a cell of 1.34 nm² by 27.5 Å, with a dipole correction. Its k-mesh is 2×2 shifted for structures and 2×2 shifted for energies, which are extrapolated from a Gaussian smearing of 0.2 eV. Each energy had a search for lower electronic states. rev-vdW-DF2's also tested for a magnet, and the other methods have spin only where it found one. Wavenumbers are with the slab held still, so by the reduced mass the stretch of a bond to one of its atoms is too low, by up to about half where that atom is much the lighter. Reactants and products are each at their lowest found, and apart, from runs that aren't among those timed here. Atoms count as bonded within 1.22 times the sum of their covalent radii plus 0.1 Å, and hollows of different stacking aren't told apart.", "search": "The learned potential PET-MAD began 18 scans and 40 guesses with the bonds half made, and refined the lowest, which it also tried at 24 other places. Another learned potential climbed from 32 copies of the lowest tops. DFT tried 1 of the lowest paths, and a lower one may exist. Moves between sites and conformers are taken to be faster than the step. One calculator jumped between all these structures, which is the likely cause of any warning on its trajectory's energy.", "known_errors": ["Against 15 barriers of small molecules on Ru, Rh, Ir and NiAl, derived from measurements (three are those of functionals that match molecular beams, one of them RPBE), the mean absolute error was 0.41 eV (46% of the mean size) in rev-vdW-DF2, 0.50 (55%) in r²SCAN+rVV10, 0.35 (39%) in optB88-vdW and 0.16 (18%) in RPBE. On average rev-vdW-DF2 put the 7 from the gas 0.56 eV (77%) too low, the 5 splittings on the surface 0.29 eV (31%) too low and the 3 recombinations 0.28 eV (22%) too high. In rev-vdW-DF2, 29 differences between them of over 0.2 eV (0.87 on average) were 58% off, and 86% had the right sign. So rev-vdW-DF2 missed our pass mark (0.2 eV and 25%, with differences under 50% off and 85% right in sign). RPBE met it. Trends between faces are barely tested. No measured case had a halogen, a precursor or a large ligand, or was on Mo or a silicide.", "In all 26 whole reactions that were checked against tabulated enthalpies (of metal halides, carbonyls and RuO₄), all four methods put the way from the gaseous precursor to the film too far uphill, by a mean 1.6 to 1.9 eV a molecule (47% to 57% of the mean size). Their spread doesn't show this error, and how it's shared among the steps is unknown.", "A random 162 steps were searched again on PET-MAD alone, about three times as hard and from another seed. In rev-vdW-DF2 its top was over 0.1 eV lower (about 14% of a typical barrier) in 24, and that much higher in 11. Only 10 of the lower ones were converged saddles that lead to the products, and those were at most 0.5 eV lower.", "As a test of the program alone, VASP made r²SCAN+rVV10 single points on the same structures for 1099 steps of smaller fragments without spin. Its barriers differed from our DFT code's by a mean 0.004 eV (0.6% of their mean size), and by at most 0.03."], "outcome": "On the lowest proposed path DFT couldn't converge this step's saddle, so the barrier is only an estimate, which may be too high or too low. The top is no stationary point: DFT relaxed it with its reacting coordinates held where PET-MAD's path was highest, and with springs on any other bond within the adsorbate that was about to part. ", "reaction_energy_eV": {"rev-vdW-DF2": -0.41, "r²SCAN+rVV10": -0.36, "optB88-vdW": -0.41, "RPBE": -0.9, "range": "0.54 eV, 104% of their mean size (0.05 eV without RPBE)", "signs": "agree"}, "in_rev-vdW-DF2": {"apart": {"Ti(N(CH3)2)3(NH3)(Cp)*": "Ti to 1 N and 4 Ti; N to 1 Ti (×3)", "Ti(N(CH3)2)2(NH3)(Cp)*": "Ti to 1 N and 4 Ti; N to 1 Ti (×2)", "N(CH3)2*": "N to 1 Ti"}, "at_the_top": {"bonds_to_the_slab_Å": {"Ti1–N(s)": [2.07], "Ti1–Ti(s)": [3.04, 3.09, 3.1, 3.22], "N6–Ti(s)": [2.43, 2.5], "N15–Ti(s)": [2.19], "N24–Ti(s)": [2.16]}, "own_bonds_Å": {"C2–N6": 1.46, "N6–C7": 1.46, "Ti1–N15": 2.23, "C11–N15": 1.46, "N15–C16": 1.47, "Ti1–N24": 2.33, "C20–N24": 1.47, "N24–C25": 1.47, "C29–C31": 1.4, "C31–C33": 1.43, "C33–C35": 1.4, "Ti1–C37": 2.44, "C29–C37": 1.44, "C35–C37": 1.43, "Ti1–N39": 2.21}, "bader_charge_e": -0.79, "bader_charges_e": {"Ti1": 1.66, "C2": 0.3, "N6": -1.09, "C7": 0.34, "C11": 0.33, "N15": -1.15, "C16": 0.3, "C20": 0.3, "N24": -1.14, "C25": 0.33, "C29": -0.09, "C31": -0.11, "C33": -0.09, "C35": -0.1, "C37": -0.27, "N39": -1.12}, "work_function_eV": {"clean": 3.18, "with_it": 3.82}, "d_band_centre_of_the_bonded_atoms_when_clean_eV": 0.79, "moment_of_the_cell_μB": 0.7, "largest_move_of_a_slab_atom_Å": 0.23, "wavenumbers_cm-1": "141i 28 50 63 68 85 90 107 111 126 146 151 163 169 181 192 204 208 214 223 237 243 253 256 264 272 286 291 316 331 346 369 376 386 417 438 446 479 491 504 586 601 606 628 677 705 729 815 822 845 859 886 901 915 991 1009 1010 1013 1015 1045 1047 1052 1056 1056 1076 1085 1099 1100 1104 1106 1125 1168 1186 1190 1234 1242 1344 1350 1352 1358 1368 1375 1387 1399 1402 1409 1414 1420 1429 1433 1435 1439 1442 1443 1455 1459 1460 1470 1546 1577 2697 2726 2768 2807 2823 2836 2848 2872 2892 2916 2919 2929 2931 2951 2984 3003 3061 3063 3099 3102 3115 3132 3136 3167 3372 3439"}}, "notes": ["Whatever has over nine atoms other than H is in a wider cell than the rest. Each energy is taken against its own cell's clean slab."], "run_times": ["a search for a fragment's poses with the learned potential PET-MAD (162 atoms): 2,398 s on 16 vCPUs (AMD EPYC).", "a search for a step's saddles with the learned potential PET-MAD (162 atoms): 4,219 s on 16 vCPUs (Intel Xeon).", "rev-vdW-DF2 search for a saddle and its ends in our DFT code, with the learned potential PET-MAD choosing the steps, 2 runs (162 atoms): 3,298 to 12,293 s each on 16 vCPUs (AMD EPYC, Intel Xeon).", "rev-vdW-DF2 relaxation of a slab in our DFT code (120 atoms): 53 s on 16 vCPUs (AMD EPYC).", "rev-vdW-DF2 single point on a slab in our DFT code, with a search for lower electronic states, 3 runs (120 to 162 atoms): 42 to 703 s each on 16 vCPUs (AMD EPYC).", "r²SCAN+rVV10 single point on a slab in our DFT code, with a search for lower electronic states, 2 runs (120 to 162 atoms): 413 to 677 s each on 16 vCPUs (AMD EPYC, Intel Xeon).", "optB88-vdW single point on a slab in our DFT code, with a search for lower electronic states, 2 runs (120 to 162 atoms): 58 to 768 s each on 16 vCPUs (AMD EPYC, Intel Xeon).", "RPBE single point on a slab in our DFT code, with a search for lower electronic states, 2 runs (120 to 162 atoms): 42 to 344 s each on 16 vCPUs (AMD EPYC).", "searches for saddles and their ends with a learned potential, and not DFT (162 atoms): 38 s on one shared H100.", "rev-vdW-DF2 force constants of an adsorbate by finite differences in our DFT code, 7 runs (162 atoms): 1,799 to 2,937 s each on 16 vCPUs (AMD EPYC, Intel Xeon)."]}